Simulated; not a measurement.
{"formula": "FeIr4Ga3", "space_group": "P4/mmm", "property": "Bader charges", "method": {"name": "r²SCAN, with Bader's analysis of the density", "program": "our DFT code", "known_error": "In our tests on over 100 crystals, our DFT code's and VASP's mean charges of an element differed by 0.01 e in the median, and by about 0.3 e at most, in perchlorates, where our DFT code's match a calculation with all the electrons."}, "notes": ["A Bader charge is not an oxidation state: in a salt it's usually smaller, and in an alloy it also counts how the atoms share the space.", "Our own script averages the atoms' charges, and gives any maximum of the density on a bond between two like atoms of a non-metal or metalloid to those atoms.", "Electrons between the atoms, as in an electride, count as an atom's unless the density has a maximum there.", "The values leave out spin–orbit coupling.", "The remaining notes are on the crystal's structure and ground state.", "r²SCAN puts the magnetic metals Cr, Fe and Co too low in energy beside many of their compounds, so one that has been made can seem unstable, most of all where that element is among its competing phases.", "r²SCAN can give a metal moments that are too large, or that the real one lacks, and can choose the wrong order."], "caution": "The crystal's structure or ground state is in some doubt; see the notes after the results.", "values": {"mean_charges_e": {"Fe": 0.89, "Ir": -0.88, "Ga": 0.88}, "mean_basin_volumes_Å3": {"Fe": 9.2, "Ir": 17.9, "Ga": 9.7}}, "structure": {"cell": {"a": 4.287, "c": 5.984}, "sites": [["Fe", "1a", 0, 0, 0], ["Ir", "4i", 0, 0.5, 0.2507], ["Ga", "1b", 0, 0, 0.5], ["Ga", "1c", 0.5, 0.5, 0], ["Ga", "1d", 0.5, 0.5, 0.5]], "relaxed_in": "r²SCAN", "starting_structure": "a calculated one from the Alexandria database"}, "ground_state": {"method": "r²SCAN", "program": "our DFT code", "energy_above_hull_meV_per_atom": 6, "magnetic_order": "ferromagnetic", "kind_of_order_is_decided_in_this_method": false}, "notes_on_the_results": {"notes": ["The remaining notes are on the crystal's structure and ground state.", "The magnetic order is undecided, since the lowest states are too close to rank with confidence."]}, "run_times": {"this_property": ["Our DFT code, r²SCAN single point with Bader charges (8 atoms, 768 k-points, spin-polarised): 74 s on 4 vCPUs (AMD EPYC)."]}}